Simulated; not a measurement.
{"formula": "PdUS4", "space_group": "P2/m", "property": "band gap", "method": {"name": "HSE06, without phonons or spin–orbit coupling", "program": "dft", "known_error": "In our tests HSE06 left no gap in two magnets that are measured to have one of about 1 eV or more."}, "notes": ["The calculation keeps the crystal's symmetry, so it could miss a gap that needs orbitals or charges to order, or atoms to pair.", "The remaining notes are on the crystal's structure and ground state.", "A partly filled 5f shell has several states in r²SCAN, and a calculation can end in one that is up to 0.1 eV per atom above the lowest, with another gap and another ranking of the magnetic orders.", "The ground state's moments on uranium are the spins alone, without the orbital moments that spin–orbit coupling brings. The real moments on uranium, and their order, may be quite different, or they may vanish.", "r²SCAN puts the filled 5f levels of uranium too high and the empty ones too low, which can close a gap.", "r²SCAN+rVV10 can give a metal moments that are too large, or that the real one lacks, and can choose the wrong order."], "caution": "Some of these results are doubtful; see the notes after them.", "structure": {"cell": {"a": 5.856, "b": 3.814, "c": 5.888, "beta": 96.18}, "sites": [["Pd", "1a", 0, 0, 0], ["U", "1e", 0.5, 0.5, 0], ["S", "2m", 0.3167, 0, 0.7351], ["S", "2n", 0.1521, 0.5, 0.237]], "relaxed_in": "r²SCAN+rVV10", "starting_structure": "a calculated one from the Alexandria database"}, "values": {"band_gap_eV": 0.0}, "ground_state": {"method": "r²SCAN+rVV10", "program": "dft", "energy_above_hull_meV_per_atom": 149, "band_gap_eV": 0.0, "magnetic_order": "antiferromagnetic"}, "notes_on_the_results": {"notes": ["HSE06's state is the lower of two that were found with the d or f orbitals filled differently, by 32 meV per atom.", "The remaining notes are on the crystal's structure and ground state.", "Against the structure on which the magnetic orders were first compared, the lowest one's relaxation strains the crystal by up to 1.5% and shifts atoms by up to 0.05 Å."]}, "run_times": {"this_property": ["HSE06 single point with band energies, 3 runs (12 atoms, 60 k-points, bands at 9 k-points, spin-polarised): 22 to 68 min each on 16 vCPUs (Intel Xeon), summing to 1.9 h.", "PBEsol+U single point, 3 runs (12 atoms, 12 k-points, spin-polarised): 13 to 18 s each on 4 vCPUs (Intel Xeon), summing to 48 s.", "PBEsol+U search for the lowest filling of the orbitals (12 atoms, 12 k-points, spin-polarised, light settings): 20 s on 4 vCPUs (Intel Xeon).", "HSE06 single point with band energies, with its SCF unconverged, 2 runs (12 atoms, 60 k-points, bands at 9 k-points, spin-polarised): 1.7 to 2.9 min each on 16 vCPUs (Intel Xeon).", "Together these used 32 vCPU-hours."]}}